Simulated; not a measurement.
{"formula": "TmPO4", "space_group": "I4_1/amd", "property": "the elastic constants, and the bulk, shear and Young's moduli", "method": {"name": "small strains, starting from the crystal as relaxed in r²SCAN+D3", "program": "our DFT code", "run_in": "r²SCAN+D3", "as_run": ["Our DFT code strained the relaxed crystal, in r²SCAN+D3."], "in_general": "The cell is strained slightly along each independent direction, its atoms are relaxed, and the elastic constants are read from the stresses, in the ground state's own method and magnetic order. The moduli are Hill's means for a dense polycrystal at 0 K. They say how a perfect crystal gives at first, and nothing of when it yields or breaks. Our DFT code, VASP or ABINIT gives the forces and stresses, and our own scripts fit the constants to them. Outside our DFT code they also relax the atoms, and they correct VASP's stress for its cutoff.", "caveats": ["Our PAW files hold the 4f electrons of Tm in the core, as those of a trivalent ion, so its 4f moments and levels are left out unless a method treats that shell by name."]}, "notes": ["Our DFT code strained the relaxed crystal, in r²SCAN+D3."], "caution": "Some of these results are doubtful; see the notes after them.", "values": {"bulk_modulus_in_GPa": 169, "shear_modulus_in_GPa": 77, "Young's_modulus_in_GPa": 201}, "structure": {"origin_choice": 2, "cell": {"a": 6.78, "c": 5.938}, "sites": [["Tm", "4a", 0, 0.75, 0.125], ["P", "4b", 0, 0.25, 0.375], ["O", "16h", 0, 0.0731, 0.2129]], "relaxed_in": "r²SCAN+D3", "starting_structure": "a measured one from the Crystallography Open Database"}, "notes_on_the_results": {"notes": ["Elastic constants in GPa (atoms relaxed under strains of about 1%, x along a and y in the plane of a and b): C₁₁ = 322, C₁₂ = 35.1, C₁₃ = 109, C₃₃ = 408, C₄₄ = 89.2, C₆₆ = 22.6.", "A polycrystal, by Hill's mean: bulk modulus 169 GPa, shear modulus 77.2 GPa, Young's modulus 201 GPa, Poisson's ratio 0.30. The crystal is so anisotropic that the mean is only a rough guide, since Reuss's and Voigt's bounds put the shear modulus between 60.9 and 93.5 GPa."]}, "run_times": {"this_calculation": ["Our DFT code, r²SCAN+D3 relaxation in a fixed cell for the elastic constants, 2 runs (12 atoms, 5×5×5 k-mesh, 5 steps): 8 to 9 s each on 16 vCPUs (AMD EPYC).", "Our DFT code, r²SCAN+D3 relaxation in a fixed cell for the elastic constants, 2 runs (12 atoms, 5×5×5 k-mesh, 4 steps): 13 to 14 s each on 4 vCPUs (AMD EPYC).", "Together these used 6.3 vCPU-minutes."]}}